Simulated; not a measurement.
{"formula": "Ba5Cd2Sb4O2", "space_group": "C2/m", "property": "Seebeck coefficient against doping and temperature", "of": {"carriers": "holes"}, "method": {"name": "Boltzmann equation at a constant relaxation time, on HSE06's bands with spin–orbit coupling, as our own script fitted them to its levels and r²SCAN's", "program": "The DFT code and BoltzTraP2 26.3.1", "known_error": "In our tests on five undoped semimetals at 300 K, it had the wrong sign in two, and missed the measured coefficients by 8 to 79 μV/K, while it gave another, Fe₂VAl, a false gap of about 1 eV. In later tests with the DFT code on ScAs and WSi₂, whose bands overlap by over 1 eV, it had the right signs, and missed their small coefficients by up to 7 μV/K. In our tests on 16 doped crystals with gaps under 1 eV in r²SCAN, it missed 66 measured coefficients by 20 μV/K in the median, and nine in ten by under 70. Our checks add no k-points between the lines that a note describes, so a value can occasionally be off by several times what they show, above all where many bands cross near an edge, as in a supercell."}, "notes": ["The undoped values hang on the gap, and the coefficient above all on the assumption that electrons and holes have the same relaxation time. At 300 K they hold only for a perfect crystal, since a real one's defects can outnumber so few carriers.", "Each mass is that of one parabolic band with as many holes and the same conductivity or Seebeck coefficient. Those are of the holes alone, and count the undoped crystal's own among them.", "While one sign of carrier conducts, the coefficient depends on how the relaxation time changes with energy, and not on its length. The second set of values has scattering in proportion to the density of states, which in doped crystals missed measurements by more, nearly always falling short, and sometimes had the wrong sign.", "The highest power factor is sought among the dopings of 10¹⁷ to 10²¹ per cm³ that give the coefficient the carriers' own sign, and leave the Fermi level within 0.5 eV of the gap.", "Doping only moves the Fermi level in the static crystal's bands, which is crude at 10²¹ per cm³. Phonon drag and polarons are left out, and whether the crystal can be so doped or so heated isn't calculated."], "caution": "Some of these results are doubtful; see the notes after them.", "values": {"net_doping_per_cm3": [1e+18, 1e+19, 1e+20, 1e+21], "seebeck_coefficient_microvolt_per_K": {"300 K": [438, 246, 90, 26], "600 K": [60, 319, 162, 53], "900 K": [-105, 60, 205, 80]}, "seebeck_coefficient_with_scattering_by_density_of_states_microvolt_per_K": {"300 K": [381, 189, 31, 13], "600 K": [-18, 246, 92, 31], "900 K": [-173, -47, 128, 45]}, "seebeck_coefficient_by_axis_microvolt_per_K": {"best conducting": {"300 K": [436, 244, 89, 26], "600 K": [50, 317, 161, 50], "900 K": [-114, 50, 203, 72]}, "second": {"300 K": [444, 251, 94, 25], "600 K": [343, 332, 152, 109], "900 K": [-236, 237, 191, 138]}, "third": {"300 K": [447, 255, 97, 21], "600 K": [-248, 303, 220, 2], "900 K": [196, -79, 279, 50]}}, "conductivity_over_relaxation_time_1e18_per_ohm_m_s": {"300 K": [0.075, 0.72, 5.5, 21], "600 K": [0.16, 0.54, 4.4, 21], "900 K": [0.93, 0.91, 3.6, 21]}, "conductivity_over_relaxation_time_by_axis_1e18_per_ohm_m_s": {"best conducting": {"300 K": [0.18, 1.7, 13, 52], "600 K": [0.39, 1.3, 10, 51], "900 K": [2.3, 2.2, 8.5, 49]}, "second": {"300 K": [0.036, 0.35, 2.9, 6.8], "600 K": [0.054, 0.26, 2.2, 8.2], "900 K": [0.31, 0.3, 1.6, 9.1]}, "third": {"300 K": [0.0069, 0.068, 0.55, 4.8], "600 K": [0.038, 0.062, 0.53, 5.1], "900 K": [0.2, 0.23, 0.61, 5.2]}}, "undoped_seebeck_coefficient_microvolt_per_K": {"300 K": -60, "600 K": -114, "900 K": -123}, "undoped_seebeck_coefficient_with_scattering_by_density_of_states_microvolt_per_K": {"300 K": -129, "600 K": -164, "900 K": -185}, "undoped_seebeck_coefficient_by_axis_microvolt_per_K": {"best conducting": {"300 K": -59, "600 K": -124, "900 K": -132}, "second": {"300 K": 308, "600 K": -331, "900 K": -251}, "third": {"300 K": -489, "600 K": 232, "900 K": 189}}, "undoped_conductivity_over_relaxation_time_1e18_per_ohm_m_s": {"300 K": 0.0016, "600 K": 0.16, "900 K": 0.94}, "undoped_conductivity_over_relaxation_time_by_axis_1e18_per_ohm_m_s": {"best conducting": {"300 K": 0.0037, "600 K": 0.4, "900 K": 2.3}, "second": {"300 K": 0.00049, "600 K": 0.049, "900 K": 0.32}, "third": {"300 K": 0.00043, "600 K": 0.042, "900 K": 0.2}}, "undoped_carriers_of_each_sign_per_cm3": {"300 K": 9700000000000000.0, "600 K": 1.2e+18, "900 K": 7.9e+18}, "fermi_level_below_the_valence_band_top_eV": {"300 K": [-0.07, -0.01, 0.09, 0.31], "600 K": [-0.17, -0.08, 0.06, 0.31], "900 K": [-0.2, -0.16, 0.0, 0.3]}, "conductivity_mass_in_electron_masses": {"300 K": [0.38, 0.39, 0.51, 1.3], "600 K": [0.53, 0.54, 0.64, 1.3], "900 K": [0.72, 0.72, 0.8, 1.3]}, "seebeck_mass_in_electron_masses": {"300 K": [0.65, 0.66, 0.69, 0.86], "600 K": [0.71, 0.71, 0.74, 0.9], "900 K": [0.77, 0.77, 0.79, 0.93]}, "highest_power_factor_over_relaxation_time_1e10_W_per_m_K2_s": {"300 K": 5.4, "600 K": 12, "900 K": 17}, "doping_at_that_power_factor_per_cm3": {"300 K": 3e+19, "600 K": 1e+20, "900 K": 2e+20}, "seebeck_coefficient_at_that_power_factor_microvolt_per_K": {"300 K": 154, "600 K": 162, "900 K": 154}, "gap_of_these_bands_eV": 0.37}, "structure": {"cell": {"a": 17.197, "b": 4.945, "c": 12.218, "beta": 132.47}, "sites": [["Ba", "2a", 0, 0, 0], ["Ba", "4i", 0.0268, 0, 0.7043], ["Ba", "4i", 0.3021, 0, 0.6507], ["Cd", "4i", 0.2612, 0, 0.1239], ["Sb", "4i", 0.3649, 0, 0.0097], ["Sb", "4i", 0.3926, 0, 0.4348], ["O", "4i", 0.126, 0, 0.3062]], "relaxed_in": "r²SCAN+rVV10", "starting_structure": "a measured one from the Crystallography Open Database"}, "ground_state": {"method": "r²SCAN+rVV10", "program": "dft", "energy_above_hull_meV_per_atom": 0, "magnetic_order": "none"}, "notes_on_the_results": {"notes": ["The bands are r²SCAN's, corrected by a fit to HSE06's own levels at 37 k-points. Near the edges the fit misses a point that is left out of it by about 3 meV, on average.", "The bands have a gap of 0.37 eV, against a gap of 0.14 eV in r²SCAN with spin–orbit coupling. HSE06 was made self-consistent on a thin k-mesh, which can widen a narrow gap by about 0.05 eV.", "Within 0.3 eV of their top, the valence bands have maxima at the zone-boundary point k = (1, 0, −0.5) (one valley) and at Γ (one valley, 0.29 eV lower). Here k is in the reciprocal axes of the conventional cell. Valleys with a barrier of under 15 meV between them count as one. Where two bands cross, the interpolation can make the crossing look like a valley.", "The sums count the calculated bands' states within 1.2 eV of the band edges, with BoltzTraP2's limit on the Fermi function's argument (fd._FD_XMAX) set to 60. For the second set, our script finds the mean squared velocity at each energy in bins of 0.005 meV, on up to eight randomly shifted k-meshes.", "BoltzTraP2 interpolated the bands from 419 k-points that symmetry leaves distinct, and misses further points near the edges by about 1 meV. The crystal's lattice planes lie up to 9.0 Å apart, so each k-point near a band edge was put on a line of 12 across the zone, at right angles to those planes. As a check, the sums were repeated with lines of half as many, and with a Fourier series that is smoother from one line to the next, each time with other random shifts. That changes the given tables of Seebeck coefficients and conductivities by 4% or less, with a coefficient's size taken as at least 86 μV/K and at most 500.", "The undoped crystal's own electrons and holes change the coefficient by 10 μV/K or more up to 10¹⁹ per cm³ at 600 K and up to 10²⁰ at 900 K, and the second set's often at heavier doping and lower temperature too. Those values, of which some even have their sign reversed, hang on the gap, and on giving electrons and holes the same relaxation time.", "The values without an axis are for grains of all orientations side by side. In so low a symmetry the axes are the conductivity's principal ones, which are found anew at each doping and temperature. It can conduct under 5% as well along the third as it does at best, so the coefficient there is of little use, and a few carriers of the other sign can set it.", "The remaining notes are on the crystal's structure and ground state.", "In r²SCAN+rVV10, a gap as narrow as this crystal's is often half the real one, or less."]}, "run_times": {"this_property": ["r²SCAN single point (13 atoms, 24 k-points): 14 s on 4 vCPUs (AMD EPYC).", "r²SCAN single point (13 atoms, 120 k-points): 10 s on 16 vCPUs (AMD EPYC).", "r²SCAN single point with band energies, 2 runs (13 atoms, 81 k-points): 11 s (bands at 32 k-points) and 22 s (bands at 139 k-points) on 16 vCPUs (AMD EPYC).", "r²SCAN+SOC single point with band energies, 6 runs (13 atoms, 48 k-points): from 24 s (bands at 7 k-points) to 1.7 min (bands at 90 k-points) on 16 vCPUs (Intel Xeon), summing to 6.8 min.", "Gaussian-process model of a hybrid's correction to the bands, 3 runs: 2 s each on 4 vCPUs (AMD EPYC), summing to 6 s.", "HSE06+SOC single point with band energies, 4 runs (13 atoms, 16 k-points, light settings): from 98 s (bands at 9 k-points) to 2.9 min (bands at 6 k-points) on 32 vCPUs (Intel Xeon), summing to 8.4 min.", "r²SCAN+SOC single point with band energies, 2 runs (13 atoms, 48 k-points, bands at 94 k-points): 52 s to 3.1 min each on 16 vCPUs (Intel Xeon).", "BoltzTraP2, band interpolation and Boltzmann transport, 3 runs (13 atoms, 7 bands): from 5 s to 8 s (both of those: 419 irreducible k-points) on 4 vCPUs (Intel Xeon), summing to 20 s.", "BoltzTraP2, band interpolation and search for valleys (13 atoms, 7 bands, 237 irreducible k-points): 3 s on 4 vCPUs (Intel Xeon).", "Together these used 7.6 vCPU-hours."]}}